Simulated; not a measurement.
{"formula": "ScZn17Al", "space_group": "R3m", "property": "relaxed structure and formation energy", "method": {"name": "r²SCAN", "program": "dft", "known_error": "On alloys and other crystals with few anions or none in our tests, it missed measured formation enthalpies by 0.05 eV per atom and volumes by 1.5% on average. Its competing phases and elements may have used any of our builds. Put on one zero, their energies agreed within 0.13 meV per atom in nine of ten, but about one magnetic run in fifty ended in another state."}, "notes": ["A learned potential took the relaxation's first steps, and DFT finished it. No distortion of lower symmetry was looked for, except any that an order of spins or orbitals brings, so the crystal may be unstable against one.", "The hull is built from a list of measured and predicted phases of these elements, in the same method. Most of those were relaxed by a learned potential and then loosely by DFT, which in a few left the potential's cell as it was.", "In our tests the cohesive energies of 22 transition metals missed by 0.4 eV per atom on average, and a compound carries its elements' errors in proportion.", "The states at the Fermi level are averaged over about 0.1 eV.", "A label such as Zn1 counts that element's sites, in the structure's order.", "The formation energy is relative to hcp Sc (ferromagnetic in r²SCAN, unlike the real metal; the moments lower that metal by about 40 meV per Sc atom), hcp Zn and fcc Al.", "Our list of phases has no other structure of this formula, so none was compared."], "structure": {"cell": {"a": 8.667, "c": 13.217}, "sites": [["Sc", "3a", 0, 0, 0.0001], ["Zn", "3a", 0, 0, 0.2364], ["Zn", "3a", 0, 0, 0.433], ["Zn", "9b", 0.1638, 0.8362, 0.1593], ["Zn", "9b", 0.1662, 0.8338, 0.8316], ["Zn", "9b", 0.1678, 0.8322, 0.5127], ["Zn", "18c", 0.0049, 0.3522, 0.0005], ["Al", "3a", 0, 0, 0.7523]], "relaxed_in": "r²SCAN", "before_relaxation": {"source": "a calculated one from the Alexandria database", "space_group": "R3m", "cell": {"a": 8.821, "c": 13.393}, "sites": [["Sc", "3a", 0, 0, 0], ["Zn", "3a", 0, 0, 0.237], ["Zn", "3a", 0, 0, 0.433], ["Zn", "9b", 0.1635, 0.8365, 0.1593], ["Zn", "9b", 0.1656, 0.8344, 0.8303], ["Zn", "9b", 0.1682, 0.8318, 0.5132], ["Zn", "18c", 0.006, 0.3523, 0.0001], ["Al", "3a", 0, 0, 0.7487]]}}, "values": {"formation_energy_eV_per_atom": -0.074, "energy_above_hull_meV_per_atom": 37, "cohesive_energy_eV_per_atom": 1.79, "band_gap_eV": 0.0, "states_at_fermi_level_per_eV_per_atom": 0.22, "unenhanced_sommerfeld_coefficient_mJ_per_K2_per_mol_of_atoms": 0.51, "density_g_per_cm3": 6.86, "volume_Å3_per_atom": 15.09, "magnetic_order": "none", "dimensions_of_bonding": 3, "is_polar": true, "nearest_neighbours_Å": {"Zn–Zn": 2.48, "Zn–Al": 2.71, "Sc–Zn": 3.03}, "neighbours": {"Sc": "19 Zn at 3.03 to 3.34 Å and 1 Al at 3.28 Å", "Zn1": "13 Zn (7 at 2.60 to 2.68 and 6 at 3.07 Å) and 1 Sc at 3.12 Å", "Zn2": "13 Zn (7 at 2.60 to 2.73 and 6 at 3.08 Å)", "Zn3": "10 Zn at 2.48 to 2.66 Å and 1 Sc at 3.24 Å", "Zn4": "9 Zn at 2.48 to 2.68 Å, 1 Al at 2.71 Å and 2 Sc at 3.32 and 3.34 Å [icosahedron]", "Zn5": "9 Zn at 2.50 to 2.73 Å, 1 Al at 2.78 Å and 1 Sc at 3.21 Å", "Zn6": "11 Zn at 2.56 to 3.10 Å, 1 Sc at 3.03 Å and 1 Al at 3.07 Å", "Al": "12 Zn (3 at 2.71, 3 at 2.78 and 6 at 3.07 Å) and 1 Sc at 3.28 Å"}, "lowest_mixture_of_other_formulas": [{"formula": "ScZn12", "space_group": "I4/mmm", "share_of_atoms": 0.684, "formation_energy_eV_per_atom": -0.163, "structure_is_from": "the Materials Project"}, {"formula": "Zn", "share_of_atoms": 0.263}, {"formula": "Al", "share_of_atoms": 0.053}], "energy_above_that_mixture_meV_per_atom": 37}, "notes_on_the_results": {"notes": ["No lower state came from starting with parallel spins."]}, "run_times": {"relaxation_and_ground_state": ["The learned potential PET-MAD, first guess at the structure, which DFT may not use (19 atoms): 10 s on 4 vCPUs (AMD EPYC).", "r²SCAN single point, 2 runs (19 atoms): 37 s (112 k-points, light settings) and 56 s (50 k-points, spin-polarised) on 4 vCPUs (Intel Xeon).", "r²SCAN single point, 3 runs (19 atoms): from 10 s (112 k-points, spin-polarised, light settings) to 18 s (400 k-points) on 16 vCPUs, summing to 39 s.", "r²SCAN relaxation, 2 runs (19 atoms, 5 steps): 23 s (175 k-points) and 28 s (400 k-points) on 16 vCPUs.", "r²SCAN single point with band energies (19 atoms, 175 k-points, bands at 98 k-points): 32 s on 16 vCPUs (AMD EPYC).", "Together these used 39 vCPU-minutes."]}}